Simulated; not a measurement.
{"formula": "YRuPd2B", "space_group": "P4/mmm", "property": "relaxed structure and formation energy", "method": {"name": "r²SCAN", "program": "dft", "known_error": "On alloys and other crystals with few anions or none in our tests, it missed measured formation enthalpies by 0.05 eV per atom and volumes by 1.5% on average. Its competing phases and elements may have used any of our builds. Put on one zero, their energies agreed within 0.13 meV per atom in nine of ten, but about one magnetic run in fifty ended in another state."}, "notes": ["A learned potential took the relaxation's first steps, and DFT finished it. No distortion of lower symmetry was looked for, except any that an order of spins or orbitals brings, so the crystal may be unstable against one.", "The hull is built from a list of measured and predicted phases of these elements, in the same method. Most of those were relaxed by a learned potential and then loosely by DFT, which in a few left the potential's cell as it was.", "In our tests the cohesive energies of 22 transition metals missed by 0.4 eV per atom on average, and a compound carries its elements' errors in proportion.", "The states at the Fermi level are averaged over about 0.1 eV.", "Our list of phases has no other structure of this formula, so none was compared."], "values": {"formation_energy_eV_per_atom": -0.638, "energy_above_hull_meV_per_atom": 95, "cohesive_energy_eV_per_atom": 5.6, "band_gap_eV": 0.0, "states_at_fermi_level_per_eV_per_atom": 0.13, "unenhanced_sommerfeld_coefficient_mJ_per_K2_per_mol_of_atoms": 0.32, "density_g_per_cm3": 9.09, "volume_Å3_per_atom": 15.11, "magnetic_order": "none", "dimensions_of_bonding": 3, "is_polar": false, "nearest_neighbours_Å": {"Ru–B": 2.09, "Pd–B": 2.13, "Y–Pd": 2.98}, "neighbours": {"Y": "8 Pd at 2.98 Å and 4 Ru at 3.01 Å [cuboctahedron]", "Ru": "2 B at 2.09 Å (180° apart), 8 Pd at 2.98 Å and 4 Y at 3.01 Å", "Pd": "2 B at 2.13 Å (180° apart), 4 Y at 2.98 Å, 4 Ru at 2.98 Å and 4 Pd at 3.01 Å", "B": "2 Ru at 2.09 Å and 4 Pd at 2.13 Å [BRu₂Pd₄ octahedron]"}, "lowest_mixture_of_other_formulas": [{"formula": "YPd3", "space_group": "Pm-3m", "share_of_atoms": 0.533, "formation_energy_eV_per_atom": -0.883, "structure_is_from": "the Materials Project"}, {"formula": "YRu4B4", "space_group": "I4_1/acd", "share_of_atoms": 0.3, "formation_energy_eV_per_atom": -0.531, "structure_is_from": "the Materials Project"}, {"formula": "YRu2B2", "space_group": "Fddd", "share_of_atoms": 0.167, "formation_energy_eV_per_atom": -0.617, "structure_is_by_analogy": true}], "energy_above_that_mixture_meV_per_atom": 95}, "structure": {"cell": {"a": 4.252, "c": 4.178}, "sites": [["Y", "1a", 0, 0, 0], ["Ru", "1c", 0.5, 0.5, 0], ["Pd", "2e", 0, 0.5, 0.5], ["B", "1d", 0.5, 0.5, 0.5]], "relaxed_in": "r²SCAN", "before_relaxation": {"source": "a calculated one from the Alexandria database", "space_group": "P4/mmm", "cell": {"a": 4.286, "c": 4.209}, "sites": [["Y", "1a", 0, 0, 0], ["Ru", "1c", 0.5, 0.5, 0], ["Pd", "2e", 0, 0.5, 0.5], ["B", "1d", 0.5, 0.5, 0.5]]}}, "notes_on_the_results": {"notes": ["The formation energy is relative to hcp Y (ferromagnetic in r²SCAN, unlike the real metal; the moments lower that metal by about 40 meV per Y atom), hcp Ru, fcc Pd (ferromagnetic in r²SCAN, unlike the real metal; the moments lower that metal by about 10 meV per Pd atom) and α-rhombohedral B.", "No lower state came from starting with parallel spins.", "Its electrons could fill whole bands, but these overlap the next by at least 1.02 eV."]}, "run_times": {"relaxation_and_ground_state": ["The learned potential PET-MAD, first guess at the structure, which DFT may not use (5 atoms): 12 s on 4 vCPUs (AMD EPYC).", "r²SCAN single point, 5 runs (5 atoms): from 7 s (384 k-points, light settings) to 12 s (1,134 k-points) on 4 vCPUs (Intel Xeon), summing to 48 s.", "r²SCAN relaxation (5 atoms, 490 k-points, 5 steps): 15 s on 4 vCPUs (Intel Xeon).", "r²SCAN single point with band energies (5 atoms, 588 k-points, bands at 270 k-points): 15 s on 4 vCPUs (Intel Xeon).", "Together these used 6.0 vCPU-minutes."]}}